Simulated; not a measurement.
{"formula": "RhP3", "space_group": "Im-3", "property": "electron–phonon coupling and superconductivity", "method": {"name": "An attempt at harmonic phonons and their coupling to the electrons by linear response in r²SCAN, without spin–orbit coupling, and then at the isotropic Eliashberg equations, with an assumed μ* of 0.13, the conventional value (arXiv:cond-mat/9604124), which we take at the phonons' root mean square energy", "program": "dft"}, "notes": ["The DFT code relaxed the crystal again in r²SCAN, where its volume is the same. Linear response gave its harmonic phonons and their coupling to the electrons, on a mesh that stands for a supercell 14 Å wide. The electrons' smearing of 0.4 eV, with which the phonons were calculated, can hide a weak charge-density wave. For the sums over the Fermi surface, the phonons and their coupling were interpolated onto a much denser mesh."], "caution": "Some of these results are doubtful; see the notes after them.", "structure": {"cell": {"a": 8.026}, "sites": [["Rh", "8c", 0.25, 0.25, 0.25], ["P", "24g", 0, 0.1396, 0.355]], "relaxed_in": "r²SCAN", "starting_structure": "a calculated one from the Materials Project"}, "values": {"electron_phonon_coupling_lambda": null, "superconducting_temperature_K": null}, "ground_state": {"method": "r²SCAN", "program": "dft", "energy_above_hull_meV_per_atom": 0, "magnetic_order": "none"}, "notes_on_the_results": {"notes": ["No value is given. It is a semimetal or a poor metal, with a plasma energy of 0.8 eV in r²SCAN, whose few carriers depend too much on the functional and the mesh.", "The run's numbers follow all the same. They may be far off.", "Coupling: λ = 0.08, with 0.08 states per eV per atom at r²SCAN's Fermi level. The phonons that couple have a logarithmic mean of 34.1 meV and a root mean square of 40.3 meV, so λ⟨ω²⟩ = 129 meV². That product goes inversely as the mass of the atoms that move, so it weighs light atoms most, and compares the strength of scattering only between crystals of like masses. The highest phonon is 59.9 meV.", "Phonons under 34.3 meV give half of λ. By wavevector, the 13% of the zone that couples most strongly gives half. The three lowest of the 48 branches give 10%. By the atoms that move, Rh gives 0.02 and P gives 0.06.", "Transition: the isotropic Eliashberg equations give none down to 0.1 K with an assumed repulsion of μ* = 0.13, or even 0.10.", "The coupling makes the electrons 1 + λ = 1.08 times as heavy, and with that their heat capacity over the temperature is γ = 0.84 mJ/(mol K²) per formula unit. The bands alone give a plasma energy of E = 0.8 eV and a Fermi speed of v = 0.23 × 10⁶ m/s, in the mean over directions. With no isotropic transition, no gap, penetration depth or coherence length is given.", "With an eighth of the points on the mesh for the Fermi surface, λ comes out 47% lower. That is usually mostly the coarser mesh's own error, and no error bar. The full mesh's density of states is within 3% of the converged one. The phonons' own mesh wasn't refined.", "The remaining notes are on the crystal's structure and ground state.", "The ground state's bands, in r²SCAN, touch or overlap only slightly, and that functional can close a real gap."], "on_the_method": {"known_error": "In our tests on 39 superconductors it gave 0.3 to 5.5 times the measured transition temperature, and typically 1.3 times, on 20 its λ was typically 1.5 times the value inferred from experiment, and a few metals that hardly superconduct, or don't, got transitions of up to 12 K. Those runs had passed the checks that this one failed."}}, "run_times": {"this_property": ["r²SCAN single point, 2 runs (16 atoms): 6 s (32 k-points) and 10 s (7×7×7 k-mesh) on 4 vCPUs (AMD EPYC).", "r²SCAN relaxation (16 atoms, 6×6×6 k-mesh, 3 steps): 12 s on 16 vCPUs (AMD EPYC).", "r²SCAN DFPT electron–phonon coupling with its ground state, Boltzmann resistivity and Eliashberg equations (16 atoms, 4×4×4 k-mesh, 2×2×2 q-mesh, 12×12×12 fine k- and q-mesh): 1.7 h on 60 vCPUs (Intel Xeon).", "Together these used 104 vCPU-hours."]}}